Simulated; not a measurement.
{"formula": "Rb3Ac2InO6", "space_group": "C2/m", "property": "band gap", "method": {"name": "HSE06, without phonons or spin–orbit coupling, but for the values that name the coupling", "program": "dft", "known_error": "In our tests on 31 oxides and halides of Zn, Cd, Ga, In, Ge, Sn or Sb, HSE06's gap was nearly always narrower than the measured one, by 0.55 eV on average."}, "notes": ["HSE06's band edges were sought on its k-mesh, at points where the ground state's bands lie at or near their edges, and where its own levels pointed to a narrower gap. So a place that symmetry doesn't fix is usually taken from those bands, and is only rough.", "The change that spin–orbit coupling makes to the gap is from HSE06 made self-consistent with it.", "Coordinates of k are in the reciprocal axes of the conventional cell."], "structure": {"cell": {"a": 6.385, "b": 11.061, "c": 6.898, "beta": 107.76}, "sites": [["Rb", "2a", 0, 0, 0], ["Rb", "4g", 0, 0.3408, 0], ["In", "2d", 0, 0.5, 0.5], ["Ac", "4h", 0, 0.167, 0.5], ["O", "4i", 0.2548, 0, 0.6843], ["O", "8j", 0.2133, 0.3478, 0.6844]], "relaxed_in": "r²SCAN", "starting_structure": "a calculated one from the Alexandria database"}, "values": {"band_gap_eV": 3.58, "gap_type": "indirect", "valence_top_at": "near k = (0.43, 0, −0.55)", "conduction_bottom_at": "Γ", "least_direct_gap_eV": 3.66, "least_direct_gap_at": "Γ", "band_gap_with_spin_orbit_eV": 3.44, "gap_type_with_spin_orbit": "indirect, but nearly direct", "least_direct_gap_with_spin_orbit_eV": 3.45}, "ground_state": {"method": "r²SCAN", "program": "dft", "energy_above_hull_meV_per_atom": 65, "band_gap_eV": 2.72, "band_gap_with_spin_orbit_eV": 2.59, "magnetic_order": "none"}, "run_times": {"this_property": ["HSE06 single point with band energies, 2 runs (12 atoms): 29 s (3×3×3 k-mesh, bands at 2 k-points) and 34 s (36 k-points, bands at 6 k-points) on 16 vCPUs (Intel Xeon).", "HSE06+SOC single point with band energies (12 atoms, 3×3×3 k-mesh, bands at 2 k-points): 9.3 min on 32 vCPUs (Intel Xeon).", "Together these used 5.2 vCPU-hours."]}}